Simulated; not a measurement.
{"formula": "MgWO4", "space_group": "P2/c", "property": "the electronic and static permittivities, Born charges and optical vibrations at Γ", "method": {"name": "the dielectric response, starting from the crystal as relaxed in PBEsol", "program": "our DFT code", "run_in": "PBEsol", "as_run": ["Our DFT code calculated the response to a field and the vibrations at Γ by perturbation theory in PBEsol, for the relaxed crystal."], "by_quantity": ["birefringence: PBEsol, of the electrons alone, at long wavelengths; in size", "refractive index: PBEsol, of the electrons alone, at long wavelengths"], "in_general": "Perturbation theory gives the electronic permittivity and, except in most magnets, the Born charges. Where it can't take the ground state's functional, another stands in. Harmonic vibrations give the ions' part. Against measurements, r²SCAN's electronic permittivity was typically 5% off (HSE06's 2%), at worst 31% high or 66% low, and the top frequency 3%. Across 120 crystals, r²SCAN's static permittivity was typically 4% off below 20, and 21% above. Our DFT code gives the electrons' response and force constants. A repeat uses VASP. Our own scripts take slopes where runs give only forces or Berry phases, impose symmetry and sum rules, find the modes, and apply Gonze and Lee's formulas."}, "notes": ["Our DFT code calculated the response to a field and the vibrations at Γ by perturbation theory in PBEsol, for the relaxed crystal."], "structure": {"cell": {"a": 4.692, "b": 5.684, "c": 4.921, "beta": 90.56}, "sites": [["Mg", "2e", 0, 0.1716, 0.25], ["W", "2f", 0.5, 0.6815, 0.25], ["O", "4g", 0.2424, 0.1228, 0.6004], ["O", "4g", 0.2845, 0.3934, 0.0642]], "relaxed_in": "PBEsol", "starting_structure": "a measured one from the Crystallography Open Database"}, "values": {"electronic_permittivity": 4.42, "static_permittivity": 13.8, "refractive_index": 2.102, "birefringence": 0.226, "lowest_optical_vibration_at_Γ_in_cm⁻¹": 97, "highest_vibration_at_Γ_without_the_longitudinal_shift_in_cm⁻¹": 902, "highest_vibration_at_Γ_with_the_longitudinal_shift_in_cm⁻¹": 904}, "notes_on_the_results": {"notes": ["Electronic permittivity ε∞, with the ions held: 4.29 along b, and from 4.00 to 4.96 in the plane of a and c, with a mean of 4.42. Well below the gap and above the vibrations, the mean gives a refractive index of 2.102, and the birefringence is 0.226.", "Born charges in e, as means over directions: Mg +2.66 (principal values +2.34, +2.51 and +3.13), W +5.66 (principal values +4.29, +5.47 and +7.21), O1 −1.98 (principal values −3.68, −1.27 and −1.00), O2 −2.18 (principal values −3.69, −1.90 and −0.95).", "Static permittivity, with the ions free and the cell held: 11.5 along b, and from 11.5 to 18.5 in the plane of a and c, with a mean of 13.8. Of the 9.43 that the ions add to the mean, 1.92 comes from the vibration at 239 cm⁻¹ (kinetic energy 75% O and 20% W), 1.29 from that at 296 cm⁻¹ (70% Mg and 22% O) and 1.05 from that at 347 cm⁻¹ (68% Mg and 28% O). The lowest vibration that adds 0.1 or more is at 185 cm⁻¹ (72% O and 23% Mg), and adds 0.48. The polar vibrations' mean frequency, weighted by what each adds and taken over inverse squares, is 297 cm⁻¹.", "Optical vibrations at Γ, without the longitudinal shift, run from 97 to 902 cm⁻¹, and number 33. The lowest one's kinetic energy is 90% W, and the highest one's 96% O. With the field that a long polar wave brings, the highest frequency in any direction is 904 cm⁻¹."]}, "run_times": {"this_calculation": ["Our DFT code, PBEsol DFPT Γ-point phonons, permittivity and Born charges with their ground state (12 atoms, 72 k-points, 288-point k-mesh for the field's response in a reduced basis): 81 s on 16 vCPUs (Intel Xeon)."]}}